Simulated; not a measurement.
{"formula": "CuBSe2", "space_group": "I-42d", "property": "Seebeck coefficient against doping and temperature", "of": {"carriers": "holes"}, "method": {"name": "Boltzmann equation at a constant relaxation time, on HSE06's bands with spin–orbit coupling, as our own script fitted them to its levels and r²SCAN's", "program": "The DFT code and BoltzTraP2 26.3.1", "known_error": "In our only tests with gaps over 1 eV in r²SCAN, on three oxides and TiCoSb, whose gaps reach 2.2 eV, it fell short of all 14 measured coefficients, typically by a third."}, "notes": ["BoltzTraP2 interpolated the bands from 177 k-points that symmetry leaves distinct, and misses further points near the edges by about 2 meV.", "Each mass is that of one parabolic band with as many holes and the same conductivity or Seebeck coefficient.", "The values without an axis are for grains of all orientations side by side.", "While one sign of carrier conducts, the coefficient depends on how the relaxation time changes with energy, and not on its length. The second set of values has scattering in proportion to the density of states, which in doped crystals missed measurements by more, nearly always falling short, and sometimes had the wrong sign.", "Doping only moves the Fermi level in the static crystal's bands, which is crude at 10²¹ per cm³. Phonon drag and polarons are left out, and whether the crystal can be so doped or so heated isn't calculated.", "The remaining notes are on the crystal's structure and ground state.", "r²SCAN puts Cu's and Ag's filled d levels too high, so such a compound's gap is typically 0.6 to 1.1 eV too narrow, and can close."], "values": {"net_doping_per_cm3": [1e+18, 1e+19, 1e+20, 1e+21], "seebeck_coefficient_microvolt_per_K": {"300 K": [405, 220, 96, 52], "600 K": [543, 350, 189, 100], "900 K": [643, 447, 267, 138]}, "seebeck_coefficient_with_scattering_by_density_of_states_microvolt_per_K": {"300 K": [333, 147, 30, 2], "600 K": [436, 242, 81, 7], "900 K": [512, 316, 136, 24]}, "seebeck_coefficient_by_axis_microvolt_per_K": {"a": {"300 K": [420, 233, 100, 51], "600 K": [554, 359, 193, 100], "900 K": [649, 453, 270, 140]}, "c": {"300 K": [385, 200, 87, 55], "600 K": [525, 333, 181, 100], "900 K": [632, 436, 260, 136]}}, "conductivity_over_relaxation_time_1e18_per_ohm_m_s": {"300 K": [0.059, 0.57, 4.9, 35], "600 K": [0.049, 0.49, 4.4, 33], "900 K": [0.041, 0.41, 3.9, 30]}, "conductivity_over_relaxation_time_by_axis_1e18_per_ohm_m_s": {"a": {"300 K": [0.051, 0.51, 4.9, 36], "600 K": [0.048, 0.47, 4.5, 34], "900 K": [0.041, 0.41, 3.9, 31]}, "c": {"300 K": [0.074, 0.69, 4.8, 34], "600 K": [0.053, 0.52, 4.3, 32], "900 K": [0.041, 0.41, 3.7, 29]}}, "fermi_level_below_the_valence_band_top_eV": {"300 K": [-0.06, 0.01, 0.12, 0.34], "600 K": [-0.18, -0.06, 0.09, 0.31], "900 K": [-0.35, -0.17, 0.03, 0.28]}, "conductivity_mass_in_electron_masses": {"300 K": [0.48, 0.49, 0.58, 0.8], "600 K": [0.57, 0.58, 0.63, 0.85], "900 K": [0.69, 0.69, 0.73, 0.94]}, "seebeck_mass_in_electron_masses": {"300 K": [0.5, 0.53, 0.74, 1.8], "600 K": [0.74, 0.76, 0.94, 1.8], "900 K": [1.1, 1.1, 1.2, 1.8]}, "highest_power_factor_over_relaxation_time_1e10_W_per_m_K2_s": {"300 K": 9.5, "600 K": 33, "900 K": 57}, "doping_at_that_power_factor_per_cm3": {"300 K": 1e+21, "600 K": 1e+21, "900 K": 1e+21}, "seebeck_coefficient_at_that_power_factor_microvolt_per_K": {"300 K": 52, "600 K": 100, "900 K": 138}, "with_a_coefficient_of_at_least_100_microvolt_per_K": {"highest_power_factor_over_relaxation_time_1e10_W_per_m_K2_s": {"300 K": 4.4}, "doping_at_that_power_factor_per_cm3": {"300 K": 9e+19}, "seebeck_coefficient_at_that_power_factor_microvolt_per_K": {"300 K": 100}}, "gap_of_these_bands_eV": 2.35}, "structure": {"cell": {"a": 5.287, "c": 9.67}, "sites": [["Cu", "4a", 0, 0, 0], ["B", "4b", 0, 0, 0.5], ["Se", "8d", 0.2964, 0.25, 0.125]], "relaxed_in": "r²SCAN", "starting_structure": "a calculated one from the Materials Project"}, "ground_state": {"method": "r²SCAN", "program": "dft", "energy_above_hull_meV_per_atom": 42, "magnetic_order": "none"}, "notes_on_the_results": {"notes": ["The bands are r²SCAN's, corrected by a fit to HSE06's own levels at 39 k-points. Near the edges the fit misses a point that is left out of it by about 4 meV, on average.", "The bands have a gap of 2.35 eV, against a gap of 1.68 eV in r²SCAN with spin–orbit coupling.", "Within 0.3 eV of their top, the valence bands have maxima at Γ (one valley) and at Γ (one valley, 0.25 eV lower).", "The highest power factor is sought among the dopings of 10¹⁷ to 10²¹ per cm³ that give the coefficient the carriers' own sign, and leave the Fermi level within 0.5 eV of the gap. At 300, 600 and 900 K it is still rising at one of those limits. At 300 K its coefficient is under 100 μV/K in size, so the carriers' own conduction of heat would leave a poor thermoelectric."]}, "run_times": {"this_property": ["r²SCAN+SOC single point with band energies, 3 runs (8 atoms, 75 k-points): from 13 s (bands at 38 k-points) to 22 s (bands at 93 k-points) on 16 vCPUs (AMD EPYC), summing to 57 s.", "r²SCAN+SOC single point with band energies, 2 runs (8 atoms, 75 k-points): 18 s (bands at 2 k-points) and 22 s (bands at 8 k-points) on 4 vCPUs (AMD EPYC).", "Gaussian-process model of a hybrid's correction to the bands, 3 runs: 1 s each on 4 vCPUs (Intel Xeon), summing to 3 s.", "HSE06+SOC single point with band energies, 2 runs (8 atoms, 32 k-points, light settings): 2.6 min (bands at 13 k-points) and 5.4 min (bands at 18 k-points) on 16 vCPUs (AMD EPYC).", "BoltzTraP2, band interpolation and Boltzmann transport (8 atoms, 14 bands, 177 irreducible k-points): 6 s on 4 vCPUs (Intel Xeon).", "BoltzTraP2, band interpolation and search for valleys (8 atoms, 14 bands, 177 irreducible k-points): 3 s on 4 vCPUs (Intel Xeon).", "Together these used 2.4 vCPU-hours."]}}